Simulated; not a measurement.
{"formula": "CsGdZnTe3", "space_group": "Cmcm", "property": "altermagnetism and spin splitting", "method": {"name": "r²SCAN+rVV10", "program": "dft", "known_error": "Its classing of a given order agreed with a second analysis for all 137 antiferromagnets in our tests, so it is as sure as the calculated order and structure."}, "notes": ["The values leave out spin–orbit coupling.", "The remaining notes are on the crystal's structure and ground state.", "The gap in r²SCAN+rVV10 is typically 20 to 30% too narrow, by our tests.", "With spin–orbit coupling a gap in r²SCAN+rVV10 is usually too narrow, so it needn't be nearer the real one than the gap without.", "r²SCAN+rVV10 can choose the wrong magnetic order, or give one to a crystal that really has none."], "caution": "The crystal's structure or ground state is in some doubt; see the notes after the results.", "structure": {"cell": {"a": 4.413, "b": 16.711, "c": 11.714}, "sites": [["Cs", "4c", 0, 0.2563, 0.25], ["Gd", "4a", 0, 0, 0], ["Zn", "4c", 0, 0.5403, 0.25], ["Te", "4c", 0, 0.9419, 0.25], ["Te", "8f", 0, 0.376, 0.5592]], "relaxed_in": "r²SCAN+rVV10", "starting_structure": "a measured one from the Crystallography Open Database"}, "values": {"is_altermagnet": false, "largest_spin_moment_within_a_sphere_μB": 7.02, "best_other_order_less_best_altermagnet_meV_per_magnetic_atom": -1.0}, "ground_state": {"method": "r²SCAN+rVV10", "program": "dft", "energy_above_hull_meV_per_atom": 0, "magnetic_order": "antiferromagnetic"}, "notes_on_the_results": {"notes": ["In the calculated order, spins are opposed in all of the Gd–Gd pairs at 4.41 Å and in all at 5.86 Å. The real crystal's pattern can be another.", "It isn't an altermagnet, since a translation takes one spin's atoms to the other's, which makes the two spins' bands the same at every k-point. Of the orders that were searched, the best altermagnet lies 1 meV per Gd higher. That compares the best order of each sort on the structure and k-points of the search's rougher runs, and so leaves out what each gains by relaxing.", "The remaining notes are on the crystal's structure and ground state.", "The ground state's band edges weren't searched for again with spin–orbit coupling, so its gap with that may be too wide."]}}